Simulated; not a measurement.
{"formula": "Rb3ScCl6", "space_group": "Fm-3m", "property": "orbital make-up of the electronic states", "method": {"name": "r²SCAN+rVV10, with Löwdin's projections of the states", "program": "our DFT code", "known_error": "In our tests on 61 crystals, our DFT code and VASP agreed within 0.05 eV on a centre and 1 point on a share nine times in ten, but another choice of orbitals often changes a share by 10 to 60% of itself, and typically moves a centre by 0.1 eV, or by 0.3 for an early metal's d and 0.7 for a metal's p."}, "notes": ["Our DFT code projects the states on free atoms' orbitals, made orthogonal by Löwdin's method, and our own script averages over energy, so counts and shares are approximate.", "A shell's centre is the mean energy of the middle 80% of its filled states, over all its element's atoms, and its marks are the means around their 10% and 90% points. Its count includes its share of the bonds, so a formally empty shell has one too.", "Energies are from the valence-band top, and states are counted down to −17 eV. A shell may have gaps between its marks, so its centre is a mean and needn't be a level. Weight in a distant band can pull a mark far out, and the centre too.", "The shares of the highest filled and the lowest empty state are means over any states that are degenerate with them. Those within 0.3 eV can differ, since a flatter band nearby can outweigh that state.", "The rest of the states lies in shells that aren't named, such as most elements' outer s, or in no orbital, as between the atoms. Most metals' empty p shells aren't projected on, so their neighbours' counts and shares take in part of that weight.", "The d shell of Sc is wide enough to take in part of the neighbours' states, so its weight in the filled states can be too high.", "These states are calculated without spin–orbit coupling, which would split Rb 4p.", "The remaining notes are on the crystal's structure and ground state.", "A real form can lie above another if it is made at high pressure or temperature. DFT can also misrank two forms, as r²SCAN puts rutile above anatase, and hcp Co above bcc.", "The gap of a halide in r²SCAN+rVV10 is typically 25 to 35% too narrow, by our tests."], "caution": "The crystal's structure or ground state is in some doubt; see the notes after the results.", "structure": {"cell": {"a": 10.97}, "sites": [["Rb", "4a", 0, 0, 0], ["Rb", "8c", 0.25, 0.25, 0.25], ["Sc", "4b", 0.5, 0.5, 0.5], ["Cl", "24e", 0.2748, 0, 0]], "relaxed_in": "r²SCAN+rVV10", "starting_structure": "a measured one from the Crystallography Open Database"}, "values": {"filled_shells": {"Rb 4p": {"electrons_per_atom": 6.0, "centre_eV": -8.81, "lower_mark_eV": -9.1, "upper_mark_eV": -8.1}, "Sc 3d": {"electrons_per_atom": 1.5, "centre_eV": null, "lower_mark_eV": null, "upper_mark_eV": -1.5}, "Cl 3p": {"electrons_per_atom": 5.6, "centre_eV": -1.04, "lower_mark_eV": -1.9, "upper_mark_eV": -0.2}}, "shares_within_0.3_eV_of_the_valence_band_top_percent": {"Cl 3p": 99, "the rest": 1}, "shares_within_0.3_eV_of_the_conduction_band_bottom_percent": {"Sc 3d": 85, "Cl 3p": 9, "the rest": 6}, "shares_of_the_highest_filled_state_percent": {"Cl 3p": 100}, "shares_of_the_lowest_empty_state_percent": {"Sc 3d": 84, "Cl 3p": 5, "the rest": 12}}, "ground_state": {"method": "r²SCAN+rVV10", "program": "our DFT code", "energy_above_hull_meV_per_atom": 77, "magnetic_order": "none"}, "notes_on_the_results": {"notes": ["Part of Sc 3d lies far down, among the s bands, which pull its lower mark down to −10.6 eV, and can pull its centre too, which comes out at −2.26 eV, so neither is given as a value.", "The highest energy at which Rb 4p holds most of the states is −8.07 eV, and the next band begins 5.40 eV above that.", "The remaining notes are on the crystal's structure and ground state.", "Its volume ends 8% larger than in the measured structure from which it began, which is beyond the usual error.", "The crystal lies 77 meV per atom above another structure of this formula, one built by analogy with a form of K₃ScCl₆, in space group P2_1/c."]}, "run_times": {"this_property": ["Our DFT code, r²SCAN+rVV10 single point with density of states (10 atoms, 4×4×4 k-mesh, 9×9×9 k-mesh for the density of states): 9 s on 16 vCPUs (AMD EPYC)."]}}